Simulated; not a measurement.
{"series": "SiH3N(CH3)2* → N(CH3)2* + SiH3* on CoSi(100)", "what_changes": "the layer that covers the face", "about": "These values are gathered from the members' own records, and the series may have further members that aren't given here. A pair of members is compared in the methods that have both. The methods disagree on it if two put it in opposite orders, each by more than any stated margin, and it's otherwise too close to tell if one is within that margin. Signs are counted likewise. A percentage is null where the mean size is within the margin. Agreement between methods doesn't show that they're right.", "quantities": [{"quantity": "the top above the free molecule, in eV", "methods_and_checks": ["Plane-wave PAW DFT. rev-vdW-DF2 made the structures and vibrations, from starts that learned potentials proposed, and r²SCAN+rVV10, optB88-vdW and RPBE are single points on those structures. optB88-vdW is close kin to rev-vdW-DF2, so their agreement shows little. RPBE has no dispersion, so it binds large fragments too weakly, to the slab and to each other. A star marks what is adsorbed. Energies are electronic, with no zero-point energy unless they say so. PET-MAD ran with D3 dispersion. A covered cell keeps its whole layer, and no barrier to getting through that is counted. Against 15 barriers of small molecules on Ru, Rh, Ir and NiAl, derived from measurements (three are those of functionals that match molecular beams, one of them RPBE), the mean absolute error was 0.41 eV (46% of the mean size) in rev-vdW-DF2, 0.50 (55%) in r²SCAN+rVV10, 0.35 (39%) in optB88-vdW and 0.16 (18%) in RPBE. On average rev-vdW-DF2 put the 7 from the gas 0.56 eV (77%) too low, the 5 splittings on the surface 0.29 eV (31%) too low and the 3 recombinations 0.28 eV (22%) too high. In rev-vdW-DF2, 29 differences between them of over 0.2 eV (0.87 on average) were 58% off, and 86% had the right sign. So rev-vdW-DF2 missed our pass mark (0.2 eV and 25%, with differences under 50% off and 85% right in sign). RPBE met it. Trends between faces are barely tested. No measured case had a halogen, a precursor or a large ligand, or was on Mo or a silicide. That check is of clean faces. Among spectators only two values were checked, water's binding among O on Ru and CO's barrier to burning among O on Rh (with 0.44 of a layer, against the measured 0.5), and the mean absolute error was 0.18 eV (20% of the mean size) in rev-vdW-DF2, 0.33 (37%) in r²SCAN+rVV10, 0.18 (21%) in optB88-vdW and 0.27 (30%) in RPBE. These are too few for a pass."], "members": [{"member": "none", "r²SCAN+rVV10": -1.23, "optB88-vdW": -0.94, "RPBE": 0.24}, {"member": "iPr-dad*, 1 in the cell, or 0.6 a nm² (iPr-dad is 1,4-diisopropyl-1,4-diazabutadiene, C8H16N2)", "note": "On the lowest proposed path DFT couldn't converge this step's saddle, so the barrier is only an estimate, which may be too high or too low. Its own record lists doubts.", "r²SCAN+rVV10": -0.94, "optB88-vdW": -0.91, "RPBE": 0.21}, {"member": "iPr-amd*, 2 in the cell, or 1.3 a nm² (iPr-amd is N,N'-diisopropylacetamidinate, C8H17N2)", "note": "On the lowest proposed path DFT couldn't converge this step's saddle, so the barrier is only an estimate, which may be too high or too low. Its own record lists doubts.", "r²SCAN+rVV10": -0.24, "optB88-vdW": 0.0, "RPBE": 1.74}, {"member": "(Cp)*, 3 in the cell, or 1.9 a nm² (Cp is cyclopentadienyl, C5H5)", "note": "Its own record lists doubts.", "r²SCAN+rVV10": -0.97, "optB88-vdW": -0.74, "RPBE": 0.63}, {"member": "(EtCp)*, 3 in the cell, or 1.9 a nm² (EtCp is ethylcyclopentadienyl, C7H9)", "note": "On the lowest proposed path DFT couldn't converge this step's saddle, so the barrier is only an estimate, which may be too high or too low. Its own record lists doubts.", "rev-vdW-DF2": -0.59, "r²SCAN+rVV10": -0.68, "optB88-vdW": -0.63, "RPBE": 0.56}, {"member": "acac*, 4 in the cell, or 2.6 a nm² (acac is acetylacetonate, C5H7O2)", "note": "On the lowest proposed path DFT couldn't converge this step's saddle, so the barrier is only an estimate, which may be too high or too low. Its own record lists doubts.", "rev-vdW-DF2": 1.1, "r²SCAN+rVV10": 1.07, "optB88-vdW": 0.94, "RPBE": 1.85}, {"member": "Me-amd*, 5 in the cell, or 3.2 a nm² (Me-amd is N,N'-dimethylacetamidinate, C4H9N2)", "note": "On the lowest proposed path DFT couldn't converge this step's saddle, so the barrier is only an estimate, which may be too high or too low. Its own record lists doubts. ", "rev-vdW-DF2": 1.34, "r²SCAN+rVV10": 1.22, "optB88-vdW": 1.28, "RPBE": 2.65}, {"member": "CH2CHCH2*, 4 in the cell, or 3.4 a nm²", "note": "On the lowest proposed path DFT couldn't converge this step's saddle, so the barrier is only an estimate, which may be too high or too low. Its own record lists doubts. ", "rev-vdW-DF2": 0.63, "r²SCAN+rVV10": 0.41, "optB88-vdW": 0.68, "RPBE": 2.8}, {"member": "CO*, 4 in the cell, or 3.4 a nm²", "note": "On the lowest proposed path DFT couldn't converge this step's saddle, so the barrier is only an estimate, which may be too high or too low. Its own record lists doubts.", "r²SCAN+rVV10": -1.24, "optB88-vdW": -0.93, "RPBE": 0.3}, {"member": "N(CH3)2*, 4 in the cell, or 3.4 a nm²", "note": "Its own record lists doubts.", "r²SCAN+rVV10": -0.01, "optB88-vdW": 0.37, "RPBE": 2.34}, {"member": "PF3*, 5 in the cell, or 4.3 a nm²", "note": "On the lowest proposed path DFT couldn't converge this step's saddle, so the barrier is only an estimate, which may be too high or too low. Its own record lists doubts.", "rev-vdW-DF2": 0.81, "r²SCAN+rVV10": 0.48, "optB88-vdW": 0.91, "RPBE": 3.22}, {"member": "Cl*, 10 in the cell, or 8.5 a nm²", "note": "On the lowest proposed path DFT couldn't converge this step's saddle, so the barrier is only an estimate, which may be too high or too low. Its own record lists doubts. ", "r²SCAN+rVV10": 3.08, "optB88-vdW": 3.42, "RPBE": 5.65}, {"member": "Si*, 16 in the cell, or 13.7 a nm²", "note": "Its own record lists doubts.", "rev-vdW-DF2": -0.53, "r²SCAN+rVV10": -0.62, "optB88-vdW": -0.53, "RPBE": 0.44}]}]}